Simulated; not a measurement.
{"series": "GaN with 6 X on cation sites and 6 Si on cation sites, in a cell of 48 formula units, stress-free", "what_changes": "the element X", "about": "These values are gathered from the members' own records, and the series may have further members that aren't given here. A pair of members is compared in the methods that have both. The methods disagree on it if two put it in opposite orders, each by more than any stated margin, and it's otherwise too close to tell if one is within that margin. Signs are counted likewise. A percentage is null where the mean size is within the margin. Agreement between methods doesn't show that they're right.", "quantities": [{"quantity": "the rock salt phase's energy over the wurtzite phase's, in meV per formula unit", "methods_and_checks": ["DFT, from structures that the learned potential PET-MAD proposed. Each semilocal functional has its own relaxations, and any other method is a single point on those of r²SCAN+rVV10. Rock salt's cations are always quasi-random. The nearest checks against measurements follow, for r²SCAN+rVV10. The dopant's share past which rock salt is lower than wurtzite, against where it first appears in films: 33% off on 4 values (mark 25%). This missed our marks. It's 49% against 35 to 40% in AlScN, 37% against 58% in ZnMgO, and 19% against 30% in AlCrN."], "members": [{"member": "Mg", "r²SCAN+rVV10": 718.0, "r²SCAN": 769.1, "PBEsol": 664.2, "LDA": 673.6, "HSE06": 765.8}, {"member": "Ca", "note": "No value, as the rock salt phase distorted past our own limit of 0.40 Å rms."}, {"member": "Zn", "r²SCAN+rVV10": 828.2, "r²SCAN": 879.8, "PBEsol": 777.8, "LDA": 795.8, "HSE06": 874.8}, {"member": "Be", "r²SCAN+rVV10": 879.4, "r²SCAN": 921.0, "PBEsol": 817.2, "LDA": 834.6, "HSE06": 912.1}], "agreement": {"margin": 2.0, "all methods": {"on_each_member's_sign": {"agree": 3, "disagree": 0}, "on_each_pair's_order": {"agree": 3, "disagree": 0}}, "r²SCAN against r²SCAN+rVV10": {"on_each_member's_sign": {"agree": 3, "disagree": 0}, "on_each_pair's_order": {"agree": 3, "disagree": 0}, "mean_difference": 48.1, "mean_absolute_difference_as_percent_of_the_mean_size": 5.9, "mean_absolute_difference_in_changes_between_members_as_percent_of_their_mean_size": 6.2}, "PBEsol against r²SCAN+rVV10": {"on_each_member's_sign": {"agree": 3, "disagree": 0}, "on_each_pair's_order": {"agree": 3, "disagree": 0}, "mean_difference": -55.5, "mean_absolute_difference_as_percent_of_the_mean_size": 6.9, "mean_absolute_difference_in_changes_between_members_as_percent_of_their_mean_size": 7.3}, "LDA against r²SCAN+rVV10": {"on_each_member's_sign": {"agree": 3, "disagree": 0}, "on_each_pair's_order": {"agree": 3, "disagree": 0}, "mean_difference": -40.5, "mean_absolute_difference_as_percent_of_the_mean_size": 5.0, "mean_absolute_difference_in_changes_between_members_as_percent_of_their_mean_size": 7.7}, "HSE06 against r²SCAN+rVV10": {"on_each_member's_sign": {"agree": 3, "disagree": 0}, "on_each_pair's_order": {"agree": 3, "disagree": 0}, "mean_difference": 42.4, "mean_absolute_difference_as_percent_of_the_mean_size": 5.2, "mean_absolute_difference_in_changes_between_members_as_percent_of_their_mean_size": 9.4}}}, {"quantity": "the wurtzite phase's gap, in eV", "methods_and_checks": ["DFT, from structures that the learned potential PET-MAD proposed. Each semilocal functional has its own relaxations, and any other method is a single point on those of r²SCAN+rVV10. The gap counts a defect's level. The nearest checks against measurements follow. The HSE06 gap, against AlScN, AlBN, AlYN and ZnMgO films: 12% off on 13 values (mark 10%); the changes are 39% off; 7 of 8 go the right way. This missed our marks."], "members": [{"member": "Mg", "r²SCAN+rVV10": 2.08, "r²SCAN": 2.08, "PBEsol": 1.59, "LDA": 1.8, "HSE06": 2.98}, {"member": "Ca", "r²SCAN+rVV10": 1.71, "r²SCAN": 1.7, "PBEsol": 1.3, "LDA": 1.52, "HSE06": 2.6}, {"member": "Zn", "r²SCAN+rVV10": 1.69, "r²SCAN": 1.7, "PBEsol": 1.25, "LDA": 1.46, "HSE06": 2.64}, {"member": "Be", "r²SCAN+rVV10": 2.42, "r²SCAN": 2.42, "PBEsol": 1.93, "LDA": 2.14, "HSE06": 3.3}], "agreement": {"margin": 0.03, "all methods": {"on_each_member's_sign": {"agree": 4, "disagree": 0}, "on_each_pair's_order": {"agree": 5, "disagree": 1}}, "r²SCAN against r²SCAN+rVV10": {"on_each_member's_sign": {"agree": 4, "disagree": 0}, "on_each_pair's_order": {"agree": 5, "disagree": 0, "too_close_to_tell": 1}, "mean_difference": 0.0, "mean_absolute_difference_as_percent_of_the_mean_size": 0.3, "mean_absolute_difference_in_changes_between_members_as_percent_of_their_mean_size": 2.3}, "PBEsol against r²SCAN+rVV10": {"on_each_member's_sign": {"agree": 4, "disagree": 0}, "on_each_pair's_order": {"agree": 5, "disagree": 0, "too_close_to_tell": 1}, "mean_difference": -0.457, "mean_absolute_difference_as_percent_of_the_mean_size": 23.2, "mean_absolute_difference_in_changes_between_members_as_percent_of_their_mean_size": 11.3}, "LDA against r²SCAN+rVV10": {"on_each_member's_sign": {"agree": 4, "disagree": 0}, "on_each_pair's_order": {"agree": 5, "disagree": 0, "too_close_to_tell": 1}, "mean_difference": -0.245, "mean_absolute_difference_as_percent_of_the_mean_size": 12.4, "mean_absolute_difference_in_changes_between_members_as_percent_of_their_mean_size": 12.5}, "HSE06 against r²SCAN+rVV10": {"on_each_member's_sign": {"agree": 4, "disagree": 0}, "on_each_pair's_order": {"agree": 5, "disagree": 0, "too_close_to_tell": 1}, "mean_difference": 0.905, "mean_absolute_difference_as_percent_of_the_mean_size": 45.8, "mean_absolute_difference_in_changes_between_members_as_percent_of_their_mean_size": 8.6}}}, {"quantity": "the barrier to uniform reversal by the layered hexagonal structure, in meV per formula unit", "methods_and_checks": ["DFT, from structures that the learned potential PET-MAD proposed. Each semilocal functional has its own relaxations, and any other method is a single point on those of r²SCAN+rVV10. A barrier is its top over the starting state, so it leaves out the larger climb from any lower structure on the way. Barriers have no measured values. The nearest checks against measurements follow, for r²SCAN+rVV10. The steepest slope of a uniform reversal's energy against its polarisation, in stress-free cells, against alloy films' coercive fields: 4.0 times as large on 9 values (mark 50%). This missed our marks. In clamped AlScN it's 6 times. Films switch by nuclei and moving walls. That slope's relative changes, against those of coercive fields: the changes are 39% off; 12 of 14 go the right way. This met our marks."], "members": [{"member": "Mg", "r²SCAN+rVV10": 424.4, "r²SCAN": 432.4, "PBEsol": 395.9, "LDA": 408.1, "HSE06": 427.6}, {"member": "Ca", "r²SCAN+rVV10": 414.2, "r²SCAN": 421.3, "PBEsol": 379.4, "LDA": 389.4, "HSE06": 420.1}, {"member": "Zn", "r²SCAN+rVV10": 464.6, "r²SCAN": 471.0, "PBEsol": 433.0, "LDA": 449.3, "HSE06": 465.3}, {"member": "Be", "r²SCAN+rVV10": 468.8, "r²SCAN": 471.5, "PBEsol": 440.7, "LDA": 457.1, "HSE06": 465.8}], "agreement": {"margin": 2.0, "all methods": {"on_each_member's_sign": {"agree": 4, "disagree": 0}, "on_each_pair's_order": {"agree": 5, "disagree": 0, "too_close_to_tell": 1}}, "r²SCAN against r²SCAN+rVV10": {"on_each_member's_sign": {"agree": 4, "disagree": 0}, "on_each_pair's_order": {"agree": 5, "disagree": 0, "too_close_to_tell": 1}, "mean_difference": 6.05, "mean_absolute_difference_as_percent_of_the_mean_size": 1.4, "mean_absolute_difference_in_changes_between_members_as_percent_of_their_mean_size": 8.1}, "PBEsol against r²SCAN+rVV10": {"on_each_member's_sign": {"agree": 4, "disagree": 0}, "on_each_pair's_order": {"agree": 6, "disagree": 0}, "mean_difference": -30.8, "mean_absolute_difference_as_percent_of_the_mean_size": 6.9, "mean_absolute_difference_in_changes_between_members_as_percent_of_their_mean_size": 11.4}, "LDA against r²SCAN+rVV10": {"on_each_member's_sign": {"agree": 4, "disagree": 0}, "on_each_pair's_order": {"agree": 6, "disagree": 0}, "mean_difference": -17.0, "mean_absolute_difference_as_percent_of_the_mean_size": 3.8, "mean_absolute_difference_in_changes_between_members_as_percent_of_their_mean_size": 19.8}, "HSE06 against r²SCAN+rVV10": {"on_each_member's_sign": {"agree": 4, "disagree": 0}, "on_each_pair's_order": {"agree": 5, "disagree": 0, "too_close_to_tell": 1}, "mean_difference": 1.7, "mean_absolute_difference_as_percent_of_the_mean_size": 0.7, "mean_absolute_difference_in_changes_between_members_as_percent_of_their_mean_size": 14.3}}}, {"quantity": "the barrier on the lowest free path found, in meV per formula unit", "methods_and_checks": ["DFT, from structures that the learned potential PET-MAD proposed. Each semilocal functional has its own relaxations, and any other method is a single point on those of r²SCAN+rVV10. A barrier is its top over the starting state, so it leaves out the larger climb from any lower structure on the way. On a free path the rows of atoms needn't reverse in step, so its barrier depends on the cell's size. The main method is r²SCAN+rVV10. The other methods have only the saddle that is highest in the main one. Barriers have no measured values. The nearest checks against measurements follow, for r²SCAN+rVV10. The steepest slope of a uniform reversal's energy against its polarisation, in stress-free cells, against alloy films' coercive fields: 4.0 times as large on 9 values (mark 50%). This missed our marks. In clamped AlScN it's 6 times. Films switch by nuclei and moving walls. That slope's relative changes, against those of coercive fields: the changes are 39% off; 12 of 14 go the right way. This met our marks."], "members": [{"member": "Mg", "r²SCAN+rVV10": 97.7, "r²SCAN": 92.1, "PBEsol": 91.9, "LDA": 98.7, "HSE06": 89.0}, {"member": "Ca", "r²SCAN+rVV10": 89.3, "r²SCAN": 85.1, "PBEsol": 83.8, "LDA": 89.3, "HSE06": 83.1}, {"member": "Zn", "r²SCAN+rVV10": 103.4, "r²SCAN": 97.3, "PBEsol": 97.3, "LDA": 104.7, "HSE06": 93.5}, {"member": "Be", "r²SCAN+rVV10": 97.7, "r²SCAN": 91.4, "PBEsol": 93.4, "LDA": 100.2, "HSE06": 88.0}], "agreement": {"margin": 2.0, "all methods": {"on_each_member's_sign": {"agree": 4, "disagree": 0}, "on_each_pair's_order": {"agree": 5, "disagree": 0, "too_close_to_tell": 1}}, "r²SCAN against r²SCAN+rVV10": {"on_each_member's_sign": {"agree": 4, "disagree": 0}, "on_each_pair's_order": {"agree": 5, "disagree": 0, "too_close_to_tell": 1}, "mean_difference": -5.55, "mean_absolute_difference_as_percent_of_the_mean_size": 5.7, "mean_absolute_difference_in_changes_between_members_as_percent_of_their_mean_size": 16.1}, "PBEsol against r²SCAN+rVV10": {"on_each_member's_sign": {"agree": 4, "disagree": 0}, "on_each_pair's_order": {"agree": 5, "disagree": 0, "too_close_to_tell": 1}, "mean_difference": -5.43, "mean_absolute_difference_as_percent_of_the_mean_size": 5.6, "mean_absolute_difference_in_changes_between_members_as_percent_of_their_mean_size": 13.5}, "LDA against r²SCAN+rVV10": {"on_each_member's_sign": {"agree": 4, "disagree": 0}, "on_each_pair's_order": {"agree": 5, "disagree": 0, "too_close_to_tell": 1}, "mean_difference": 1.2, "mean_absolute_difference_as_percent_of_the_mean_size": 1.2, "mean_absolute_difference_in_changes_between_members_as_percent_of_their_mean_size": 18.4}, "HSE06 against r²SCAN+rVV10": {"on_each_member's_sign": {"agree": 4, "disagree": 0}, "on_each_pair's_order": {"agree": 5, "disagree": 0, "too_close_to_tell": 1}, "mean_difference": -8.63, "mean_absolute_difference_as_percent_of_the_mean_size": 8.9, "mean_absolute_difference_in_changes_between_members_as_percent_of_their_mean_size": 28.6}}}, {"quantity": "the polarisation that reverses by the layered hexagonal structure, in μC/cm²", "methods_and_checks": ["DFT, from structures that the learned potential PET-MAD proposed. Each semilocal functional has its own relaxations, and any other method is a single point on those of r²SCAN+rVV10. The nearest checks against measurements follow, for r²SCAN+rVV10. The polarisation, against the remanent one of AlScN, AlBN, AlYN, AlGdN, GaScN and ZnMgO films: 7% off on 15 values (mark 10%); the changes are 37% off; 6 of 6 go the right way. This met our marks."], "members": [{"member": "Mg", "r²SCAN+rVV10": 134.7, "r²SCAN": 134.1, "PBEsol": 134.3, "LDA": 137.0}, {"member": "Ca", "r²SCAN+rVV10": 129.9, "r²SCAN": 129.2, "PBEsol": 129.5, "LDA": 132.1}, {"member": "Zn", "r²SCAN+rVV10": 136.4, "r²SCAN": 135.7, "PBEsol": 136.1, "LDA": 138.9}, {"member": "Be", "r²SCAN+rVV10": 140.0, "r²SCAN": 139.3, "PBEsol": 139.7, "LDA": 142.5}], "agreement": {"margin": 0.3, "all methods": {"on_each_member's_sign": {"agree": 4, "disagree": 0}, "on_each_pair's_order": {"agree": 6, "disagree": 0}}, "r²SCAN against r²SCAN+rVV10": {"on_each_member's_sign": {"agree": 4, "disagree": 0}, "on_each_pair's_order": {"agree": 6, "disagree": 0}, "mean_difference": -0.675, "mean_absolute_difference_as_percent_of_the_mean_size": 0.5, "mean_absolute_difference_in_changes_between_members_as_percent_of_their_mean_size": 0.9}, "PBEsol against r²SCAN+rVV10": {"on_each_member's_sign": {"agree": 4, "disagree": 0}, "on_each_pair's_order": {"agree": 6, "disagree": 0}, "mean_difference": -0.35, "mean_absolute_difference_as_percent_of_the_mean_size": 0.3, "mean_absolute_difference_in_changes_between_members_as_percent_of_their_mean_size": 1.2}, "LDA against r²SCAN+rVV10": {"on_each_member's_sign": {"agree": 4, "disagree": 0}, "on_each_pair's_order": {"agree": 6, "disagree": 0}, "mean_difference": 2.38, "mean_absolute_difference_as_percent_of_the_mean_size": 1.8, "mean_absolute_difference_in_changes_between_members_as_percent_of_their_mean_size": 3.4}}}]}